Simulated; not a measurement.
{"formula": "CsCl", "space_group": "Pm-3m", "property": "the optical frequencies, with the atoms that move in each", "method": {"name": "lattice dynamics at Γ, starting from the crystal as relaxed in vdW-DF-cx", "program": "VASP 6.6.1", "run_in": "vdW-DF-cx", "as_run": ["VASP calculated the vibrations at Γ from displacements in vdW-DF-cx, for the relaxed crystal."], "in_general": "The harmonic frequencies at the zone centre of the primitive cell are calculated in the ground state's own method and magnetic order, for a metal or an insulator. They leave out the longitudinal shift, anharmonicity and the rest of the zone, so they can't show that a crystal is stable. Against 15 or more crystals' measurements, r²SCAN's and HSE06's highest frequency was typically 2 or 3% off, more if soft. Our DFT code gives the force constants, or VASP the forces on displaced atoms, from which our own scripts take them. The scripts impose the crystal's symmetry and the acoustic sum rule, and find the modes."}, "notes": ["VASP calculated the vibrations at Γ from displacements in vdW-DF-cx, for the relaxed crystal."], "structure": {"cell": {"a": 4.08}, "sites": [["Cs", "1a", 0, 0, 0], ["Cl", "1b", 0.5, 0.5, 0.5]], "relaxed_in": "vdW-DF-cx", "starting_structure": "a measured one from the Crystallography Open Database"}, "values": {"lowest_optical_vibration_at_Γ_in_cm⁻¹": 100, "highest_vibration_at_Γ_without_the_longitudinal_shift_in_cm⁻¹": 100}, "notes_on_the_results": {"notes": ["Optical vibrations at Γ in cm⁻¹: 100 (×3). Its kinetic energy is 79% Cl and 21% Cs. In a polar crystal these are the transverse frequencies.", "Each element's frequency in cm⁻¹, if one of its atoms moved in every primitive cell, all in step, with the other atoms held, as a root mean square over sites and directions: Cs 46 and Cl 89. The root mean square of all the frequencies at Γ, with the three acoustic ones as zero, is 71 cm⁻¹."]}, "run_times": {"this_calculation": ["VASP, vdW-DF-cx forces in one displaced cell for Γ phonons, 2 runs (2 atoms, 128 k-points): 19 to 20 s each on 16 vCPUs (AMD EPYC)."]}}